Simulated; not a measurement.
{"material": "amorphous Al₂Ti₂O₇ on InAs", "family": "amorphous insulators on silicon, germanium and other cubic channels", "design": {"channel": "InAs", "host": "Ti", "guest": "Al", "share": 0.5, "nitrogen": 0}, "what": "one periodic stack of amorphous Al₂Ti₂O₇ and InAs(001), with two interfaces", "formula": "Al30In48Ti30As40O117", "method": "A stack is periodic, with two abrupt interfaces on InAs(001), and has no native oxide, interlayer, hydrogen or fixed charge. Both of the channel's faces end in In. The insulator has just enough extra anions to take the electrons of the faces' cut bonds. The insulator was melted and quenched between the faces by the learned potential PET-MAD, with every mass set to 25 u, under restraints that keep the channel whole, its back bonds free of anions, the anions apart and the film unpolarised. Then r²SCAN relaxed it for up to about eight steps at one k-point, with the channel's inner planes held, and lined up the two sides by the potentials at their atoms. The insulator's edges are medians over 6 cells of the glass alone, which PET-MAD quenched and r²SCAN relaxed. They are from PBE0 with 1/ε∞ of exact exchange, in one snapshot of PET-MAD's zero-point and 300 K vibrations. The channel's edges are HSE06's at r²SCAN's lattice, with the valence edge raised as spin–orbit coupling raises r²SCAN's. The code is our DFT code, but for the channel's lattice and spin–orbit shift and the glass's ε∞, which are VASP's.", "check_against_measurements": {"summary": "This method failed its check, against internal photoemission from one group on 12 channels and photoemission from seven groups on silicon. Between channels, a change in the insulator's conduction edge over the channel's valence edge was 0.68 eV off (root mean square), where 0.5 was allowed and predicting no change gives 0.70. A change of insulator was 0.69 eV off for electrons, against 0.64, and 0.87 for holes, against 0.92. Without silica, both were about twice as far off as predicting no change. Against internal photoemission, the conduction edges of insulators other than silica lay 0.5 eV too low on silicon, on average, and 0.5 eV too high on germanium. Barriers for holes were 0.7 eV too high on average, and Al₂O₃'s and HfO₂'s on silicon 0.9 to 2.3 eV too high. Nine of the alloy channels weren't compared, SiGe among them. The channel's gap, which the barrier for electrons subtracts, is unchecked, as are the density, the permittivity and the bonds.", "properties": {}}, "caveats": ["The potential feels no long-range field, and it sets where the ions near the interface end up, and so the interface's dipole. Melting eight pairs again in r²SCAN moved their mean barriers by up to 0.7 eV, and the standard errors leave that out.", "A stack has a gap if r²SCAN gives it over 0.3 eV at its one k-point. The others are averaged in, and the mean is unsound if they are the majority.", "By our own rule, a cell is partly crystallised if its cations' strongest Bragg peak is over half a perfect crystal's. Glassy ones have 0.15 to 0.4 of it, and some lie between.", "The hybrid's gaps of these glasses can miss those of real films by about 2 eV either way. Silica's is 9.9 eV against a measured 8.9 (Afanas'ev and Stesmans, 2000)."], "against_photoemission": "This very pair wasn't compared. In the check's Al₂O₃ on InAs, the insulator's conduction edge over the channel's valence edge is 0.26 eV above one group's measured value, and the barrier for holes is 0.80 eV above what follows from that group's gap of the insulator. This design may miss by another amount.", "this_stack": {"electron_barrier_ev": 2.346, "hole_barrier_ev": 2.988, "r2scan_gap_at_one_k_point_ev": 1.266}, "mean_of_all_stacks": {"electron_barrier_ev": 2.378, "hole_barrier_ev": 2.954, "percent_with_a_gap": 100.0}, "partly_crystallised": false, "strongest_bragg_peak_of_the_cations": 0.16, "mean_atom_of_the_channel_faces": {"bonds_to_insulator_anions": 2.312, "bonds_to_insulator_cations": 0.312, "bonds_along_the_face": 0.0, "share_with_under_four_bonds": 0.0}, "largest_force_left_ev_angstrom": 0.069, "quench_ps": 13.8, "structure_from_learned_potential": {"lattice_angstrom": [[12.219, 0.0, 0.0], [0.0, 12.219, 0.0], [0.0, 0.0, 32.639]], "sites_fractional": [["In", 0.9624, 0.9504, 0.4634], ["In", 0.2852, 0.3062, 0.4763], ["In", 0.0002, 0.5098, 0.4627], ["In", 0.2259, 0.7363, 0.4621], ["In", 0.5524, 0.0619, 0.4626], ["In", 0.7816, 0.2635, 0.4632], ["In", 0.5212, 0.508, 0.4612], ["In", 0.726, 0.769, 0.4716], ["As", 0.1321, 0.3775, 0.4232], ["As", 0.3791, 0.15, 0.4274], ["As", 0.1225, 0.8768, 0.4166], ["As", 0.3796, 0.6336, 0.4199], ["As", 0.637, 0.3724, 0.4188], ["As", 0.8875, 0.12, 0.4196], ["As", 0.6233, 0.8934, 0.4187], ["As", 0.8614, 0.6341, 0.4232], ["In", 0.0079, 0.2525, 0.3747], ["In", 0.2562, 0.0096, 0.3761], ["In", 0.9951, 0.7446, 0.3739], ["In", 0.2541, 0.504, 0.3746], ["In", 0.5018, 0.2537, 0.3733], ["In", 0.7563, 0.0054, 0.3724], ["In", 0.5024, 0.7587, 0.3738], ["In", 0.7557, 0.5061, 0.3734], ["As", 0.125, 0.125, 0.3276], ["As", 0.375, 0.375, 0.3276], ["As", 0.125, 0.625, 0.3276], ["As", 0.375, 0.875, 0.3276], ["As", 0.625, 0.125, 0.3276], ["As", 0.875, 0.375, 0.3276], ["As", 0.625, 0.625, 0.3276], ["As", 0.875, 0.875, 0.3276], ["In", 0.0, 0.0, 0.2808], ["In", 0.25, 0.25, 0.2808], ["In", 0.0, 0.5, 0.2808], ["In", 0.25, 0.75, 0.2808], ["In", 0.5, 0.0, 0.2808], ["In", 0.75, 0.25, 0.2808], ["In", 0.5, 0.5, 0.2808], ["In", 0.75, 0.75, 0.2808], ["As", 0.125, 0.375, 0.234], ["As", 0.375, 0.125, 0.234], ["As", 0.125, 0.875, 0.234], ["As", 0.375, 0.625, 0.234], ["As", 0.625, 0.375, 0.234], ["As", 0.875, 0.125, 0.234], ["As", 0.625, 0.875, 0.234], ["As", 0.875, 0.625, 0.234], ["In", 0.0, 0.25, 0.1872], ["In", 0.25, 0.0, 0.1872], ["In", 0.0, 0.75, 0.1872], ["In", 0.25, 0.5, 0.1872], ["In", 0.5, 0.25, 0.1872], ["In", 0.75, 0.0, 0.1872], ["In", 0.5, 0.75, 0.1872], ["In", 0.75, 0.5, 0.1872], ["As", 0.125, 0.125, 0.1404], ["As", 0.375, 0.375, 0.1404], ["As", 0.125, 0.625, 0.1404], ["As", 0.375, 0.875, 0.1404], ["As", 0.625, 0.125, 0.1404], ["As", 0.875, 0.375, 0.1404], ["As", 0.625, 0.625, 0.1404], ["As", 0.875, 0.875, 0.1404], ["In", 0.9958, 0.0049, 0.0929], ["In", 0.2507, 0.2498, 0.0953], ["In", 0.9936, 0.5067, 0.0923], ["In", 0.2475, 0.75, 0.0935], ["In", 0.4848, 0.0151, 0.0928], ["In", 0.7504, 0.256, 0.0919], ["In", 0.5008, 0.5029, 0.0913], ["In", 0.7594, 0.7411, 0.0937], ["As", 0.1186, 0.3702, 0.0512], ["As", 0.368, 0.1443, 0.042], ["As", 0.1216, 0.876, 0.0486], ["As", 0.3632, 0.6188, 0.0443], ["As", 0.638, 0.3925, 0.042], ["As", 0.8889, 0.1432, 0.0457], ["As", 0.6232, 0.8744, 0.0583], ["As", 0.8796, 0.6272, 0.0381], ["In", 0.0373, 0.2538, 0.9895], ["In", 0.2422, 0.9973, 0.0001], ["In", 0.0102, 0.7601, 0.9947], ["In", 0.2636, 0.4486, 0.0012], ["In", 0.5098, 0.2695, 0.9971], ["In", 0.7257, 0.0293, 0.021], ["In", 0.4794, 0.7767, 0.0133], ["In", 0.7589, 0.5071, 0.9856], ["O", 0.9543, 0.3264, 0.735], ["Ti", 0.8037, 0.8224, 0.8516], ["Ti", 0.9202, 0.264, 0.6824], ["Al", 0.4852, 0.7009, 0.8408], ["O", 0.3327, 0.3244, 0.6994], ["O", 0.7531, 0.3295, 0.7825], ["O", 0.4146, 0.7846, 0.7063], ["Ti", 0.3365, 0.9794, 0.5948], ["O", 0.0282, 0.1039, 0.8542], ["O", 0.7736, 0.8419, 0.7964], ["Ti", 0.6869, 0.276, 0.6295], ["Ti", 0.5531, 0.8704, 0.7017], ["O", 0.968, 0.7758, 0.6662], ["Al", 0.9654, 0.374, 0.5409], ["O", 0.7146, 0.2296, 0.5796], ["O", 0.5349, 0.4567, 0.5296], ["O", 0.3637, 0.4094, 0.7751], ["O", 0.1172, 0.7227, 0.9507], ["O", 0.2672, 0.0225, 0.5505], ["O", 0.0394, 0.4894, 0.525], ["Al", 0.2633, 0.5987, 0.8623], ["Al", 0.0624, 0.326, 0.6166], ["O", 0.1739, 0.4318, 0.7463], ["O", 0.3327, 0.6759, 0.6236], ["O", 0.2726, 0.053, 0.6377], ["O", 0.6108, 0.8138, 0.5254], ["O", 0.9539, 0.7344, 0.7454], ["O", 0.8051, 0.3245, 0.6585], ["Al", 0.082, 0.2013, 0.8194], ["O", 0.7161, 0.5339, 0.8488], ["Ti", 0.7491, 0.0465, 0.702], ["O", 0.4074, 0.1363, 0.6946], ["Ti", 0.555, 0.9274, 0.5567], ["Al", 0.5591, 0.6828, 0.5331], ["O", 0.0758, 0.357, 0.8912], ["Al", 0.4477, 0.5414, 0.7822], ["O", 0.559, 0.2321, 0.9274], ["Al", 0.2334, 0.4046, 0.7973], ["Ti", 0.8351, 0.9431, 0.9277], ["Al", 0.0512, 0.4231, 0.7183], ["O", 0.9258, 0.3589, 0.9632], ["Al", 0.9249, 0.6, 0.761], ["O", 0.0831, 0.1247, 0.7745], ["O", 0.2795, 0.8983, 0.9348], ["Al", 0.86, 0.5246, 0.5963], ["O", 0.9455, 0.6288, 0.5746], ["Ti", 0.6186, 0.083, 0.9342], ["O", 0.0712, 0.0095, 0.5108], ["O", 0.2938, 0.2759, 0.5389], ["O", 0.674, 0.6253, 0.9459], ["O", 0.852, 0.8606, 0.4931], ["Ti", 0.2996, 0.32, 0.5898], ["O", 0.6654, 0.8175, 0.6064], ["O", 0.9213, 0.4779, 0.8752], ["O", 0.2327, 0.859, 0.596], ["O", 0.0485, 0.2597, 0.5569], ["O", 0.5093, 0.7941, 0.9489], ["O", 0.5754, 0.6657, 0.8805], ["Al", 0.8573, 0.5652, 0.8378], ["O", 0.3143, 0.1613, 0.7697], ["Ti", 0.317, 0.7419, 0.5718], ["O", 0.202, 0.9474, 0.8314], ["Ti", 0.3982, 0.6431, 0.6772], ["O", 0.5741, 0.4631, 0.7837], ["O", 0.2836, 0.7703, 0.7862], ["O", 0.9808, 0.3063, 0.8132], ["O", 0.7923, 0.5927, 0.7802], ["O", 0.9985, 0.9053, 0.7971], ["O", 0.1947, 0.3264, 0.9591], ["O", 0.5022, 0.0029, 0.5172], ["O", 0.1662, 0.426, 0.6013], ["Ti", 0.4094, 0.237, 0.7382], ["Al", 0.0743, 0.0616, 0.9236], ["O", 0.8512, 0.2628, 0.8843], ["Ti", 0.2134, 0.5588, 0.6197], ["O", 0.7231, 0.8313, 0.9002], ["O", 0.0377, 0.9883, 0.6695], ["O", 0.1898, 0.2426, 0.6247], ["O", 0.86, 0.9394, 0.7169], ["O", 0.3957, 0.5701, 0.731], ["Ti", 0.0179, 0.1132, 0.5491], ["Al", 0.3043, 0.4558, 0.7198], ["Ti", 0.2003, 0.0895, 0.7449], ["O", 0.8315, 0.1657, 0.7198], ["O", 0.9959, 0.5554, 0.7162], ["Al", 0.2933, 0.2066, 0.6644], ["O", 0.2309, 0.9482, 0.7335], ["O", 0.4234, 0.8242, 0.8504], ["O", 0.7648, 0.4751, 0.5601], ["O", 0.4781, 0.0477, 0.595], ["O", 0.1762, 0.1566, 0.6951], ["Al", 0.9171, 0.9119, 0.665], ["Al", 0.0726, 0.6295, 0.5386], ["O", 0.8408, 0.133, 0.8113], ["O", 0.7241, 0.0759, 0.8914], ["O", 0.09, 0.6588, 0.4856], ["O", 0.1791, 0.1526, 0.9044], ["O", 0.3987, 0.2352, 0.6249], ["Ti", 0.4924, 0.1064, 0.647], ["O", 0.6134, 0.1321, 0.9903], ["O", 0.8773, 0.1099, 0.5392], ["Ti", 0.8539, 0.1268, 0.8702], ["Al", 0.6546, 0.5381, 0.8996], ["Al", 0.622, 0.7447, 0.9224], ["Ti", 0.9882, 0.7452, 0.6064], ["O", 0.0879, 0.9255, 0.9012], ["O", 0.9754, 0.5333, 0.8047], ["O", 0.2039, 0.6264, 0.5648], ["O", 0.0748, 0.0292, 0.5897], ["O", 0.878, 0.7008, 0.8532], ["O", 0.8942, 0.3544, 0.4946], ["O", 0.357, 0.459, 0.4875], ["Al", 0.4193, 0.9082, 0.9438], ["O", 0.6013, 0.6235, 0.5808], ["O", 0.413, 0.4112, 0.9727], ["O", 0.2805, 0.5253, 0.6712], ["O", 0.8903, 0.9336, 0.8675], ["Ti", 0.1595, 0.913, 0.5463], ["O", 0.5482, 0.252, 0.7501], ["Al", 0.3954, 0.5033, 0.5368], ["Ti", 0.0615, 0.9583, 0.8445], ["O", 0.3838, 0.5933, 0.8301], ["O", 0.0902, 0.6359, 0.6386], ["O", 0.9055, 0.8599, 0.9609], ["Ti", 0.6582, 0.6886, 0.6345], ["Ti", 0.2739, 0.8075, 0.7349], ["O", 0.6524, 0.7778, 0.6839], ["O", 0.2491, 0.8145, 0.5195], ["O", 0.0384, 0.3709, 0.669], ["Al", 0.0492, 0.681, 0.6931], ["O", 0.5675, 0.2732, 0.8361], ["O", 0.7478, 0.4426, 0.9259], ["Al", 0.1757, 0.8113, 0.9166], ["Ti", 0.04, 0.4254, 0.8435], ["O", 0.5283, 0.6199, 0.6584], ["O", 0.4309, 0.8472, 0.5768], ["O", 0.6781, 0.1525, 0.4953], ["O", 0.1791, 0.7198, 0.71], ["O", 0.6956, 0.0018, 0.5676], ["O", 0.9894, 0.1919, 0.6387], ["Al", 0.6117, 0.3248, 0.789], ["O", 0.6194, 0.6325, 0.4875], ["O", 0.188, 0.2948, 0.8266], ["O", 0.6374, 0.982, 0.7274], ["Al", 0.2888, 0.8326, 0.8348], ["O", 0.7825, 0.6076, 0.6311], ["O", 0.5099, 0.9572, 0.662], ["O", 0.4988, 0.0113, 0.9218], ["Al", 0.3983, 0.4562, 0.9219], ["O", 0.2997, 0.5477, 0.91], ["O", 0.7162, 0.9767, 0.9601], ["O", 0.5518, 0.6608, 0.7943], ["O", 0.3611, 0.3301, 0.8929], ["O", 0.631, 0.1552, 0.6597], ["Al", 0.8755, 0.38, 0.9139], ["O", 0.4014, 0.9246, 0.9981], ["O", 0.2179, 0.7389, 0.8698], ["O", 0.532, 0.4529, 0.8989], ["Al", 0.7352, 0.1247, 0.544], ["Ti", 0.1113, 0.0867, 0.6431], ["O", 0.8942, 0.8681, 0.6076], ["O", 0.6034, 0.3931, 0.6198], ["Ti", 0.8929, 0.8594, 0.7645], ["Ti", 0.5119, 0.3049, 0.8839], ["O", 0.3615, 0.4586, 0.5856], ["O", 0.4157, 0.6502, 0.536], ["O", 0.9433, 0.4052, 0.5945], ["Al", 0.6627, 0.569, 0.7993], ["O", 0.0614, 0.788, 0.5608], ["Ti", 0.2068, 0.292, 0.9051], ["O", 0.9265, 0.0738, 0.9237], ["O", 0.1043, 0.0897, 0.9759], ["Ti", 0.8653, 0.2445, 0.7768], ["Al", 0.7616, 0.9215, 0.6043], ["O", 0.7907, 0.996, 0.6503], ["Ti", 0.6254, 0.4746, 0.5732], ["O", 0.1808, 0.5041, 0.833]]}, "structure_after_r2scan": {"lattice_angstrom": [[12.219, 0.0, 0.0], [0.0, 12.219, 0.0], [0.0, 0.0, 32.639]], "sites_fractional": [["In", 0.9568, 0.9407, 0.4651], ["In", 0.2828, 0.2931, 0.477], ["In", 0.9961, 0.4966, 0.4647], ["In", 0.2223, 0.7223, 0.4626], ["In", 0.5504, 0.0498, 0.4636], ["In", 0.7761, 0.2506, 0.4653], ["In", 0.5172, 0.4962, 0.4633], ["In", 0.7223, 0.7564, 0.4741], ["As", 0.1309, 0.3697, 0.4241], ["As", 0.3784, 0.1407, 0.4281], ["As", 0.1199, 0.8692, 0.4187], ["As", 0.3792, 0.6249, 0.4211], ["As", 0.6357, 0.3645, 0.4203], ["As", 0.8862, 0.1124, 0.4208], ["As", 0.6233, 0.8835, 0.4199], ["As", 0.8605, 0.626, 0.4251], ["In", 0.0039, 0.2483, 0.3753], ["In", 0.2517, 0.0034, 0.377], ["In", 0.9918, 0.7406, 0.3748], ["In", 0.2504, 0.4997, 0.3752], ["In", 0.4986, 0.2497, 0.3741], ["In", 0.7525, 0.0009, 0.3733], ["In", 0.4986, 0.754, 0.3744], ["In", 0.7521, 0.5018, 0.3744], ["As", 0.125, 0.125, 0.3276], ["As", 0.375, 0.375, 0.3276], ["As", 0.125, 0.625, 0.3276], ["As", 0.375, 0.875, 0.3276], ["As", 0.625, 0.125, 0.3276], ["As", 0.875, 0.375, 0.3276], ["As", 0.625, 0.625, 0.3276], ["As", 0.875, 0.875, 0.3276], ["In", 0.0, 0.0, 0.2808], ["In", 0.25, 0.25, 0.2808], ["In", 0.0, 0.5, 0.2808], ["In", 0.25, 0.75, 0.2808], ["In", 0.5, 0.0, 0.2808], ["In", 0.75, 0.25, 0.2808], ["In", 0.5, 0.5, 0.2808], ["In", 0.75, 0.75, 0.2808], ["As", 0.125, 0.375, 0.234], ["As", 0.375, 0.125, 0.234], ["As", 0.125, 0.875, 0.234], ["As", 0.375, 0.625, 0.234], ["As", 0.625, 0.375, 0.234], ["As", 0.875, 0.125, 0.234], ["As", 0.625, 0.875, 0.234], ["As", 0.875, 0.625, 0.234], ["In", 0.0, 0.25, 0.1872], ["In", 0.25, 0.0, 0.1872], ["In", 0.0, 0.75, 0.1872], ["In", 0.25, 0.5, 0.1872], ["In", 0.5, 0.25, 0.1872], ["In", 0.75, 0.0, 0.1872], ["In", 0.5, 0.75, 0.1872], ["In", 0.75, 0.5, 0.1872], ["As", 0.125, 0.125, 0.1404], ["As", 0.375, 0.375, 0.1404], ["As", 0.125, 0.625, 0.1404], ["As", 0.375, 0.875, 0.1404], ["As", 0.625, 0.125, 0.1404], ["As", 0.875, 0.375, 0.1404], ["As", 0.625, 0.625, 0.1404], ["As", 0.875, 0.875, 0.1404], ["In", 0.9943, 0.005, 0.0941], ["In", 0.2508, 0.2504, 0.0949], ["In", 0.9954, 0.5036, 0.092], ["In", 0.251, 0.745, 0.0935], ["In", 0.4913, 0.0084, 0.0945], ["In", 0.7529, 0.2532, 0.0916], ["In", 0.4996, 0.503, 0.0904], ["In", 0.7577, 0.7403, 0.0925], ["As", 0.119, 0.3671, 0.0491], ["As", 0.3771, 0.141, 0.0447], ["As", 0.1205, 0.8733, 0.0517], ["As", 0.3589, 0.6129, 0.0416], ["As", 0.6366, 0.3866, 0.0425], ["As", 0.8888, 0.138, 0.0448], ["As", 0.6135, 0.8655, 0.0548], ["As", 0.8804, 0.622, 0.038], ["In", 0.0411, 0.2416, 0.9892], ["In", 0.2405, 0.0064, 0.009], ["In", 0.0196, 0.7516, 0.9969], ["In", 0.2599, 0.4416, 0.9959], ["In", 0.5157, 0.2591, 0.9962], ["In", 0.727, 0.0191, 0.0216], ["In", 0.4605, 0.7791, 0.0087], ["In", 0.757, 0.4971, 0.9866], ["O", 0.9551, 0.2995, 0.7367], ["Ti", 0.8026, 0.7969, 0.8534], ["Ti", 0.9184, 0.2389, 0.6841], ["Al", 0.4881, 0.6723, 0.8391], ["O", 0.3302, 0.2994, 0.6999], ["O", 0.7537, 0.2989, 0.7829], ["O", 0.4115, 0.7601, 0.7102], ["Ti", 0.3314, 0.9569, 0.5965], ["O", 0.0278, 0.0777, 0.8566], ["O", 0.7712, 0.8137, 0.7983], ["Ti", 0.686, 0.2545, 0.631], ["Ti", 0.5479, 0.8482, 0.7046], ["O", 0.9714, 0.7542, 0.6692], ["Al", 0.9609, 0.358, 0.543], ["O", 0.7189, 0.2084, 0.5816], ["O", 0.5338, 0.4377, 0.5324], ["O", 0.3651, 0.3766, 0.7759], ["O", 0.1384, 0.7131, 0.9567], ["O", 0.2654, 0.002, 0.5521], ["O", 0.032, 0.476, 0.5276], ["Al", 0.2621, 0.5691, 0.8614], ["Al", 0.0576, 0.3035, 0.6175], ["O", 0.1741, 0.4016, 0.748], ["O", 0.3309, 0.6559, 0.626], ["O", 0.2667, 0.0307, 0.6392], ["O", 0.6103, 0.7964, 0.5288], ["O", 0.9551, 0.7069, 0.7475], ["O", 0.8018, 0.3017, 0.662], ["Al", 0.082, 0.1725, 0.8209], ["O", 0.7172, 0.5062, 0.8496], ["Ti", 0.7473, 0.0197, 0.7043], ["O", 0.4018, 0.1118, 0.6954], ["Ti", 0.5502, 0.9124, 0.5576], ["Al", 0.5575, 0.6655, 0.5362], ["O", 0.0757, 0.3263, 0.8917], ["Al", 0.4493, 0.5097, 0.7831], ["O", 0.5654, 0.2162, 0.9279], ["Al", 0.2347, 0.3698, 0.7983], ["Ti", 0.834, 0.9209, 0.9292], ["Al", 0.0516, 0.3961, 0.7198], ["O", 0.9281, 0.345, 0.9642], ["Al", 0.926, 0.5722, 0.7621], ["O", 0.078, 0.0992, 0.7755], ["O", 0.2996, 0.8574, 0.9033], ["Al", 0.8572, 0.5056, 0.5997], ["O", 0.944, 0.6109, 0.5797], ["Ti", 0.6195, 0.0649, 0.9343], ["O", 0.0712, 0.9919, 0.5124], ["O", 0.2888, 0.2602, 0.5401], ["O", 0.6677, 0.6058, 0.9467], ["O", 0.847, 0.8512, 0.4954], ["Ti", 0.2952, 0.2996, 0.5914], ["O", 0.6665, 0.794, 0.6102], ["O", 0.9224, 0.4532, 0.8766], ["O", 0.2284, 0.8375, 0.5976], ["O", 0.0433, 0.2424, 0.559], ["O", 0.5067, 0.783, 0.9463], ["O", 0.5762, 0.6405, 0.8802], ["Al", 0.8576, 0.5396, 0.839], ["O", 0.3086, 0.1369, 0.7701], ["Ti", 0.3153, 0.7201, 0.5739], ["O", 0.1966, 0.9223, 0.8333], ["Ti", 0.3935, 0.6219, 0.6803], ["O", 0.5748, 0.43, 0.7854], ["O", 0.2864, 0.7564, 0.7923], ["O", 0.9822, 0.2789, 0.8149], ["O", 0.7936, 0.5631, 0.7811], ["O", 0.9923, 0.8817, 0.7987], ["O", 0.1984, 0.3053, 0.9581], ["O", 0.4985, 0.9863, 0.5177], ["O", 0.1624, 0.4042, 0.6035], ["Ti", 0.4057, 0.2121, 0.7393], ["Al", 0.0739, 0.0381, 0.9254], ["O", 0.8503, 0.2407, 0.8868], ["Ti", 0.2138, 0.5357, 0.6214], ["O", 0.7211, 0.8094, 0.9017], ["O", 0.0323, 0.9681, 0.6718], ["O", 0.1849, 0.2196, 0.6257], ["O", 0.8551, 0.9113, 0.7186], ["O", 0.3939, 0.5417, 0.7331], ["Ti", 0.0162, 0.0944, 0.5505], ["Al", 0.3028, 0.4295, 0.7208], ["Ti", 0.195, 0.0645, 0.7454], ["O", 0.8318, 0.1383, 0.7219], ["O", 0.9977, 0.5288, 0.7177], ["Al", 0.289, 0.1831, 0.6652], ["O", 0.2277, 0.9236, 0.7352], ["O", 0.4376, 0.7991, 0.8472], ["O", 0.7642, 0.4597, 0.5621], ["O", 0.4746, 0.0255, 0.5966], ["O", 0.1713, 0.1348, 0.6962], ["Al", 0.9142, 0.888, 0.6668], ["Al", 0.0711, 0.6145, 0.5403], ["O", 0.8426, 0.1064, 0.8135], ["O", 0.725, 0.0536, 0.8922], ["O", 0.0891, 0.6419, 0.4872], ["O", 0.1825, 0.1247, 0.9063], ["O", 0.3934, 0.2125, 0.6257], ["Ti", 0.489, 0.0833, 0.6485], ["O", 0.6112, 0.1157, 0.9907], ["O", 0.8762, 0.0871, 0.5397], ["Ti", 0.8554, 0.1049, 0.872], ["Al", 0.6537, 0.516, 0.9001], ["Al", 0.6173, 0.7232, 0.9218], ["Ti", 0.9936, 0.7253, 0.6098], ["O", 0.0883, 0.9005, 0.9048], ["O", 0.9765, 0.5083, 0.8065], ["O", 0.2014, 0.6067, 0.5671], ["O", 0.071, 0.0083, 0.5909], ["O", 0.8764, 0.6747, 0.8558], ["O", 0.891, 0.3384, 0.4967], ["O", 0.3562, 0.4433, 0.4898], ["Al", 0.4135, 0.8897, 0.9317], ["O", 0.5976, 0.6044, 0.5839], ["O", 0.4133, 0.3944, 0.9724], ["O", 0.2787, 0.5021, 0.673], ["O", 0.8903, 0.9068, 0.8701], ["Ti", 0.1567, 0.8923, 0.5469], ["O", 0.5457, 0.2201, 0.751], ["Al", 0.3944, 0.4836, 0.5395], ["Ti", 0.059, 0.9309, 0.8465], ["O", 0.3854, 0.5635, 0.8307], ["O", 0.093, 0.6154, 0.6416], ["O", 0.9055, 0.8384, 0.9623], ["Ti", 0.6541, 0.6661, 0.6379], ["Ti", 0.2723, 0.7833, 0.7409], ["O", 0.6478, 0.7561, 0.6877], ["O", 0.2477, 0.7952, 0.5212], ["O", 0.0362, 0.3445, 0.6706], ["Al", 0.0511, 0.6576, 0.6965], ["O", 0.5724, 0.2403, 0.8367], ["O", 0.7472, 0.4248, 0.9278], ["Al", 0.1786, 0.7835, 0.9141], ["Ti", 0.0389, 0.3981, 0.8448], ["O", 0.5237, 0.598, 0.6617], ["O", 0.4279, 0.8276, 0.5779], ["O", 0.6756, 0.1364, 0.4976], ["O", 0.1806, 0.6906, 0.7155], ["O", 0.6931, 0.9816, 0.5698], ["O", 0.9841, 0.1692, 0.6394], ["Al", 0.6124, 0.2919, 0.7891], ["O", 0.6172, 0.617, 0.4902], ["O", 0.192, 0.2604, 0.8286], ["O", 0.6337, 0.96, 0.7297], ["Al", 0.2959, 0.8156, 0.8449], ["O", 0.7753, 0.5805, 0.6354], ["O", 0.5058, 0.9338, 0.6641], ["O", 0.4991, 0.9989, 0.9189], ["Al", 0.3995, 0.4311, 0.9207], ["O", 0.2967, 0.5199, 0.9103], ["O", 0.7156, 0.9593, 0.9615], ["O", 0.5535, 0.6274, 0.7937], ["O", 0.3638, 0.3041, 0.8927], ["O", 0.6258, 0.1356, 0.6605], ["Al", 0.8726, 0.3597, 0.9156], ["O", 0.3609, 0.9048, 0.9829], ["O", 0.2075, 0.7027, 0.8681], ["O", 0.5327, 0.4287, 0.8979], ["Al", 0.7347, 0.1035, 0.5455], ["Ti", 0.1069, 0.0645, 0.6445], ["O", 0.8932, 0.8446, 0.611], ["O", 0.6023, 0.3717, 0.6215], ["Ti", 0.8898, 0.8312, 0.766], ["Ti", 0.5147, 0.2804, 0.8831], ["O", 0.356, 0.44, 0.588], ["O", 0.4147, 0.6304, 0.5387], ["O", 0.9396, 0.3863, 0.5971], ["Al", 0.6643, 0.5368, 0.7996], ["O", 0.0583, 0.7676, 0.5614], ["Ti", 0.2089, 0.2644, 0.9042], ["O", 0.9263, 0.0504, 0.9254], ["O", 0.1024, 0.0744, 0.9775], ["Ti", 0.8667, 0.2146, 0.7776], ["Al", 0.7605, 0.8989, 0.6058], ["O", 0.7877, 0.974, 0.6521], ["Ti", 0.6249, 0.4563, 0.5757], ["O", 0.1823, 0.4698, 0.8338]]}, "definitions": "The barrier for holes is the channel's valence edge less the insulator's, and that for electrons is the insulator's conduction edge less the channel's. By our own rule, the glass's valence edge passes over one filled level for every 20 anions, which in oxides usually puts it 0.2 to 0.7 eV under the highest, and with nitrogen can put it further. Its conduction edge passes over up to as many empty levels that are spread over fewer than ten atoms.", "run_times": ["r²SCAN and HSE06 on the channel's crystal in our DFT code (8 atoms): 52 s on 16 vCPUs (AMD EPYC).", "melt, quench and vibrations of the glass with PET-MAD, 6 runs (110 atoms): 818 to 1,363 s each on 4 vCPUs (Intel Xeon).", "r²SCAN relaxation of the glass in our DFT code, 6 runs (110 atoms): 114 to 442 s each on 16 vCPUs (AMD EPYC, Intel Xeon).", "levels of the glass in our DFT code, once with HSE06 and twice with dielectric-dependent PBE0, 6 runs (110 atoms): 258 to 387 s each on 16 vCPUs (AMD EPYC, Intel Xeon).", "melt and quench of the insulator on the channel with PET-MAD, 10 runs (265 atoms): 647 to 1,801 s each on 16 vCPUs (AMD EPYC, Intel Xeon).", "r²SCAN relaxation of the stack in our DFT code, 10 runs (265 atoms): 311 to 1,133 s each on 16 vCPUs (AMD EPYC, Intel Xeon)."]}